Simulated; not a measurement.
{"formula": "BeSe", "space_group": "F-43m", "property": "an insulator's optical gap, which is its quasiparticle gap less the exciton's binding", "method": {"name": "G₀W₀ with the Wannier–Mott model, starting from the crystal as relaxed in r²SCAN", "program": "dft", "as_run": ["Optical gap by G₀W₀, with the Wannier–Mott model in place of the Bethe–Salpeter equation, in the DFT code, from r²SCAN's states on its structure from r²SCAN. Spin–orbit coupling, phonons and the ions' screening are left out."], "by_quantity": ["optical gap: G₀W₀ and the Wannier–Mott model, for the lowest exciton, which may be dark or indirect; estimated for the indirect exciton, with the direct one at 5.99 eV, and with the binding by the Wannier–Mott model"], "in_general": "The lowest singlet exciton's binding energy is taken off G₀W₀'s gap from r²SCAN, which copper can make 1 eV too low. Spin–orbit coupling, phonons and the ions' screening are left out. The result missed 45 measured optical gaps above 3 eV by 0.4 eV on average, against HSE06's 0.8. It was 0.3 eV too high in d⁰ and f⁰ oxides under 5 eV, probably partly because our basis is incomplete, and averaged 0.3 too low above 5 eV. The DFT code calculates the quasiparticle levels and solves the equation. Our own scripts extrapolate both in k-points and basis, subtract the binding from the gap, and use the Wannier–Mott formula for an exciton that is too wide.", "caveats": ["No parameter was fitted to measurement, but r²SCAN is G₀W₀'s usual start here because it came nearest to measured gaps in tests, which may have included this crystal."]}, "notes": ["Optical gap by G₀W₀, with the Wannier–Mott model in place of the Bethe–Salpeter equation, in the DFT code, from r²SCAN's states on its structure from r²SCAN. Spin–orbit coupling, phonons and the ions' screening are left out."], "structure": {"cell": {"a": 5.163}, "sites": [["Be", "4a", 0, 0, 0], ["Se", "4c", 0.25, 0.25, 0.25]], "relaxed_in": "r²SCAN", "starting_structure": "a calculated one from the Materials Project"}, "values": {"optical_gap_by_G₀W₀_and_the_Wannier–Mott_model_in_eV": "4.21 (estimated for the indirect exciton, with the direct one at 5.99 eV, and with the binding by the Wannier–Mott model)", "energy_of_the_lowest_direct_exciton_by_G₀W₀_and_the_Wannier–Mott_model_in_eV": 5.99, "excess_of_the_least_direct_gap_over_the_band_gap_by_G₀W₀_before_the_exciton_in_eV": 1.78, "binding_energy_of_the_exciton_that_the_optical_gap_counts_in_eV": "0.07 (by the Wannier–Mott model)", "band_gap_by_G₀W₀_before_the_exciton_in_eV": 4.28, "is_found_to_have_a_dark_or_weak_lowest_exciton_with_no_bright_line_within_0.4_eV_(counted_as_no_if_its_brightness_isn't_calculated)": false}, "notes_on_the_results": {"notes": ["Band gap by G₀W₀: 4.28 eV, indirect, from Γ to X. The least direct gap is 6.06 eV, at Γ.", "The bands' curvature at r²SCAN's least direct gap suggests an exciton with a radius of 18 Å, too wide for the equation's k-meshes, so the equation wasn't tried. The Wannier–Mott model stands in, with r²SCAN's masses and an electronic permittivity of 5.57 by perturbation theory. It gives a binding energy of 0.07 eV. The exciton's brightness isn't calculated.", "Optical gap: 4.21 eV, with a numerical error of about 0.08 eV. That is an estimate of the indirect exciton's energy. Only the direct exciton is calculated, which lies at 5.99 eV, and the indirect one is taken to be bound as strongly. Light makes an indirect exciton only with a phonon, so absorption begins weakly."], "on_the_method": {"caveats": ["The bands' curvature at r²SCAN's least direct gap suggests an exciton with a radius of 18 Å, too wide for the equation's k-meshes, so the equation wasn't tried. The Wannier–Mott model stands in, with r²SCAN's masses and an electronic permittivity of 5.57 by perturbation theory. It gives a binding energy of 0.07 eV.", "Optical gap: 4.21 eV, with a numerical error of about 0.08 eV. That is an estimate of the indirect exciton's energy."], "uncertainty_of_the_calculation": {"optical gap": "0.08 eV"}}}, "run_times": {"this_calculation": ["G₀W₀@r²SCAN quasiparticle energies with their ground state, 6 runs (2 atoms): from 2 s (16 k-points, 87 bands, 100 eV screening cutoff) to 84 s (16 k-points, 1,158 bands, 600 eV screening cutoff) on 4 vCPUs, summing to 3.2 min.", "r²SCAN single point with band energies, 2 runs (2 atoms): 1 s (7×7×7 k-mesh, bands at 9 k-points) and 2 s (10×10×10 k-mesh, bands at 53 k-points) on 4 vCPUs (AMD EPYC).", "r²SCAN DFPT permittivity and Born charges with their ground state (2 atoms, 7×7×7 k-mesh, 8×8×8 k-mesh for the field's response in a reduced basis, 12×12×12 k-mesh for the sum of the electric susceptibility): 11 s on 4 vCPUs (AMD EPYC).", "Together these used 14 vCPU-minutes."]}}